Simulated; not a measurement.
{"formula": "Li3PuO4", "space_group": "I4/mmm", "property": "magnetic ordering temperature, exchange couplings and magnons", "method": {"name": "r²SCAN+U (U = 1 eV on Pu) fit to collinear orders' energies, with a classical Monte Carlo", "program": "The DFT code and UppASD 6.0.2", "known_error": "Our tests had too few crystals with such spins to give its error."}, "notes": ["The couplings are from the energies of collinear orders, with the relaxed crystal held. 18 runs were made, in cells of up to 32 atoms. The k-meshes have 30 to 75 points. The order's distortion, which is averaged out of the structure, is left out of these runs too. It lowers the calculated order, so the model can understate that order's stability and its ordering temperature.", "The Curie–Weiss temperature is much rougher than an ordering temperature, and can have the wrong sign where couplings compete.", "With the same couplings, quantum spins S would have mean-field and Curie–Weiss temperatures (S + 1)/S times as large as these classical ones.", "With a U the couplings and magnons may still be too strong. Classical spins order too low, which can hide that in the temperature.", "The remaining notes are on the crystal's structure and ground state.", "r²SCAN+U can choose the wrong magnetic order, or give one to a crystal that really has none."], "caution": "Some of these results are doubtful; see the notes after them.", "values": {"neel_temperature_K": null}, "structure": {"cell": {"a": 4.464, "c": 8.279}, "sites": [["Li", "2a", 0, 0, 0], ["Li", "4d", 0, 0.5, 0.25], ["Pu", "2b", 0, 0, 0.5], ["O", "4c", 0, 0.5, 0], ["O", "4e", 0, 0, 0.2628]], "relaxed_in": "r²SCAN+U (U = 1 eV on Pu)", "starting_structure": "a calculated one from the Alexandria database"}, "ground_state": {"method": "r²SCAN+U", "program": "dft", "energy_above_hull_meV_per_atom": 0, "magnetic_order": "antiferromagnetic"}, "notes_on_the_results": {"notes": ["Because of the f moments of Pu, none of the figures below is given as a value.", "They are fitted to E = −Σ J e·e over pairs of unit vectors, so a positive J favours parallel spins. There are 6 couplings, out to 8.9 Å, which take in those of longer bonds. Of the couplings, 2 are too small to tell from none, and taken as none. The fit misses the energies by 0.04 meV per spin, where those energies span 9.1 meV per spin. The spins are Pu 3.0 μB, by the orders' net moments. Spin–orbit coupling is left out, and the functional describes the f moments of Pu badly, so what follows may be far from the truth.", "The chief couplings in meV, each with the first atom's number of such neighbours and how their spins lie: Pu–Pu −2.13 (4 at 4.46 Å, opposed), +0.13 (8 at 5.21 Å, half opposed), −0.95 (4 at 6.31 Å, parallel), +0.45 (4 at 8.93 Å, parallel).", "All of one atom's couplings add up to: Pu +6.55 meV. In such a sum each counts as positive where it favours this order. In the model, parallel spins lie 8.0 meV per spin above this order, with the structure held.", "In the model this order is stable against every small turn, so no spiral, canting or other order lies lower.", "In a classical Monte Carlo (UppASD) it orders at 11 K, against 25 K in mean field. In one direction its order has next to no stiffness, since its layers or chains are hardly coupled or since couplings cancel, and a lone layer or chain of such spins never quite orders. So the Monte Carlo's figure is only an estimate: the temperature at which the order spreads across the finite sample that was simulated, or across one of its layers. Whether and where the real crystal orders would depend on its anisotropy and on quantum fluctuations, which are left out. Couplings that oppose this order cancel 40% of those that favour it. The Monte Carlo's figure is sensitive to errors in that share. The Curie–Weiss temperature is −37 K for these classical spins.", "Magnons, by UppASD's linear spin-wave theory without anisotropy: their band is 5.9 meV wide, and long waves travel at 2.7 km/s in the fastest direction. The long waves' speed in the slowest direction couldn't be settled. But the long waves depend too much on distant couplings for that to be given as a value.", "The remaining notes are on the crystal's structure and ground state.", "The ground state's moments on plutonium are the spins alone, without the orbital moments that spin–orbit coupling brings. The real moments on plutonium, and their order, may be quite different, or they may vanish.", "An order of the f orbitals strains the crystal by up to 0.6% and shifts atoms by up to 0.02 Å, which is averaged out in the structure that is given."]}, "run_times": {"this_property": ["r²SCAN+U single point, 14 runs (spin-polarised): from 34 s (16 atoms, 75 k-points) to 3.9 min (16 atoms, 64 k-points) on 4 vCPUs, summing to 18 min.", "r²SCAN+U single point, 4 runs (32 atoms, spin-polarised): from 19 s to 4.2 min (both of those: 45 k-points) on 16 vCPUs, summing to 5.7 min.", "UppASD, classical Heisenberg Monte Carlo temperature scan with the model's ground state and spin waves (2 spins and 20 couplings per cell, supercells of some thousands of spins): 49 s on 16 vCPUs (AMD EPYC).", "Together these used 2.9 vCPU-hours."]}}